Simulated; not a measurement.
{"material": "amorphous SiO₂/largely crystalline HfO₂ with an oxide layer of Ta, at 10.9×10¹⁴ cations/cm²", "family": "thinner and thicker dipole layers between amorphous silica and largely crystalline hafnia", "design": {"dopant": "Ta", "codopant": null, "share": 50, "cations": 12}, "added_cations_1e14_per_cm2": {"Ta": 10.88}, "method": "Learned potentials made this structure. NEP89 quenched the two films, and PET-MAD relaxed them, and then, with every mass set to 25 u, melted the middle of the stack at 5000 K, held it at 3200 K for 4.5 ps, cooled it to 1400 K in 9 ps and then to 100 K, and relaxed it. r²SCAN at 500 eV (PAW, Γ point, dipole correction) then relaxed it for up to 12 steps, towards 0.12 eV/Å. Atoms tagged 0 stayed where the potentials put them, and those tagged 2 moved as one body. The undoped stacks' and crystalline oxides' values were calculated beforehand in the DFT code, with the same PAW files. A threshold shift is the vacuum step of a blank, which is the same stack with a layer of HfO₂, less this stack's. The blank's layer has as many cations as this one. What HSE06 adds to the blank is taken from a blank with eight. No cell was tested for whether bonds still join the silica to the hafnia.", "check_against_measurements": "At this dose the method failed its check. With La, Al and Y, mean shifts from the blank were 0.37 V off, where predicting no shift gives 0.29, though the three came out in the measured order. From the stack with no layer, which wasn't the check's zero, they were 0.20 V off. The measured values were interpolated or scaled from other doses, and the other elements and quantities are unchecked at this one. Measured with Ta alone, in other stacks: about +0.1 V from a cap of unknown dose (Sato et al., VLSI Symposium 2008).", "limits": "There is no silicon channel, gate metal or fixed charge, and the layer was put at the interface by hand. The potentials have no explicit long-range electrostatics. PET-MAD's energies favour large dipoles more than r²SCAN's do, so it probably exaggerates differences between layers. The slab's free faces can set its gap. The melt's height is fixed by an assumed volume for each oxide, which the added thickness mostly repeats.", "note": "This is one small glass. Its step scatters from glass to glass by 0.6 to 1.2 V, depending on the layer, so only the mean of many is a prediction. A state's shares are as the DFT code divides it among the atoms, and another division would give other shares.", "zero_of_the_shifts": "The blank only adds HfO₂ to HfO₂, which should shift nothing, yet its vacuum step lies 0.41 ± 0.05 V from that of the stack with no layer, for an unknown cause. So the zero of these shifts is unsure by about that much, and those from the blank were mostly more negative than the measured ones. This layer's mean shift is negative from the blank and positive from the stack with no layer, so the calculation doesn't show which way it moves a threshold.", "threshold_shift_of_all_cells_V": {"mean": -0.365, "standard_error": 0.061, "cells": 128, "mean_from_the_stack_with_no_layer": 0.045}, "r2SCAN": {"vacuum_step_hafnia_less_silica_eV": -0.418, "slab_gap_eV": 3.349, "highest_filled_state_shares": {"Si": 0.0, "O": 0.95, "Hf": 0.05, "Ta": 0.0}, "lowest_empty_state_shares": {"Si": 0.02, "O": 0.35, "Hf": 0.0, "Ta": 0.62}, "threshold_shift_V": -1.195, "largest_force_left_eV_per_angstrom": 0.084, "dopants": {"Ta": {"effective_coordination_number": 4.87, "oxygen_bond_angstrom": 1.928, "share_of_its_oxygens_on_Si": 0.22, "share_of_its_oxygens_on_Hf": 0.54}}, "Si_O_Si_bridges": 43, "oxygens_on_one_Si": 10, "O_O_bonds": 0}, "structure_from_the_learned_potentials": {"cell_angstrom": [10.5, 10.5, 31.0], "elements": "Si O Si O O Si Si O Si O O O O Si O Si O O O O Si O Si O O Si Si Si O O O O Si O O Si O O O Si O O O Si O Si O O O O O O O Si Si O O O O O O O Si Si Si O Si O O Si O O Hf Hf Hf Hf Hf O O O Hf Hf O Hf Hf O O O O O O Hf O O O O O O Hf Hf O Hf O O O O O O Hf O O O Hf O Hf O Hf Hf O O O O O Hf O Hf O O O O O Hf Hf O Hf Hf O O O O O O O O O O Ta O O Ta Ta O O O Ta Ta O Ta O O O O O Ta Ta O O Ta Ta Ta O O O Ta O O O O O O O O O O O O", "tags": "111100101001000000000101111000010101001010100010101100110001111111110011222122222111221121121212111112121112121222121121221212121221122121112122111111111111111111111111111111111111111111", "positions_angstrom": [[7.326, 4.832, 8.941], [4.795, 1.679, 12.461], [1.023, 1.629, 11.074], [4.184, 7.817, 18.329], [0.617, 8.298, 5.613], [5.634, 7.336, 8.293], [4.616, 1.812, 14.1], [6.863, 6.361, 8.743], [10.134, 7.928, 10.94], [8.092, 10.269, 7.689], [0.619, 5.64, 5.748], [4.841, 7.893, 9.595], [3.835, 1.949, 5.122], [0.667, 4.243, 6.578], [4.625, 6.351, 7.467], [8.202, 0.136, 6.094], [4.425, 3.103, 7.364], [7.179, 9.641, 5.283], [0.771, 4.534, 8.177], [8.822, 2.155, 8.323], [4.677, 1.736, 8.202], [6.498, 4.226, 10.265], [8.435, 2.931, 6.956], [2.408, 9.078, 9.673], [3.426, 0.896, 14.718], [3.919, 4.697, 13.494], [3.94, 1.072, 11.223], [1.352, 7.004, 6.209], [7.817, 1.752, 5.972], [5.42, 7.312, 5.121], [9.778, 3.491, 6.256], [10.3, 9.247, 10.05], [3.579, 0.453, 5.765], [7.887, 10.493, 12.624], [2.006, 3.444, 6.146], [3.74, 8.646, 10.524], [9.753, 10.49, 5.614], [1.272, 7.04, 7.842], [3.316, 7.715, 11.806], [5.799, 8.831, 5.687], [4.403, 10.021, 11.061], [2.869, 7.014, 5.66], [1.007, 3.244, 10.99], [7.788, 0.97, 8.737], [6.238, 1.427, 8.526], [0.658, 9.84, 6.11], [8.748, 4.547, 9.739], [2.009, 0.063, 5.556], [10.32, 6.654, 9.948], [0.725, 9.852, 7.719], [8.1, 0.481, 10.207], [10.188, 1.113, 11.846], [3.978, 0.544, 7.343], [3.627, 3.347, 5.968], [1.82, 4.58, 11.373], [1.069, 0.969, 9.603], [5.976, 8.555, 7.28], [4.214, 4.76, 5.369], [7.401, 4.099, 7.479], [6.734, 7.803, 18.372], [3.004, 5.913, 14.086], [4.043, 1.782, 9.74], [7.935, 4.065, 11.103], [0.948, 5.941, 8.999], [8.575, 1.061, 11.629], [4.135, 3.366, 14.377], [1.057, 9.888, 9.263], [8.418, 5.07, 12.278], [4.566, 9.791, 5.204], [4.319, 6.324, 5.864], [8.049, 2.586, 11.732], [2.091, 5.528, 10.087], [6.934, 4.4, 24.347], [9.521, 2.647, 25.446], [4.27, 9.649, 25.438], [8.63, 3.687, 16.329], [9.523, 9.647, 25.443], [8.374, 0.9, 25.871], [5.524, 6.148, 23.863], [2.803, 6.149, 24.058], [1.687, 4.4, 24.35], [5.551, 6.176, 21.704], [4.411, 2.922, 19.935], [0.118, 2.572, 21.71], [9.52, 6.146, 25.445], [5.565, 4.403, 25.822], [4.197, 9.865, 19.929], [1.464, 4.638, 22.175], [0.314, 7.902, 25.812], [4.231, 4.444, 21.998], [7.474, 10.22, 17.71], [1.687, 7.9, 24.342], [6.911, 2.648, 20.238], [8.373, 4.4, 25.874], [6.687, 0.901, 22.286], [0.314, 4.395, 25.82], [9.467, 8.269, 20.788], [9.773, 0.054, 18.922], [3.038, 7.933, 20.071], [2.758, 0.766, 20.57], [8.364, 6.867, 14.261], [6.936, 7.895, 24.344], [1.819, 6.272, 20.463], [2.8, 2.652, 24.062], [6.794, 4.44, 22.136], [5.591, 1.386, 17.742], [7.666, 3.778, 18.162], [0.276, 2.642, 23.864], [5.524, 2.561, 21.795], [8.055, 6.146, 24.052], [6.656, 7.854, 22.213], [5.521, 2.658, 23.862], [6.937, 0.9, 24.344], [2.8, 9.651, 24.05], [0.132, 9.669, 21.723], [5.563, 0.901, 25.811], [8.435, 8.999, 19.127], [5.596, 9.696, 21.681], [8.374, 7.893, 25.871], [9.447, 4.319, 21.906], [8.049, 2.652, 24.057], [3.124, 7.904, 25.869], [9.596, 0.91, 21.628], [4.271, 2.651, 25.448], [1.141, 7.883, 22.317], [1.684, 0.9, 24.344], [8.28, 9.542, 14.983], [3.124, 0.898, 25.869], [9.74, 5.626, 19.754], [0.272, 9.651, 23.858], [5.564, 7.9, 25.815], [5.432, 9.668, 18.161], [8.142, 4.303, 20.364], [3.123, 4.403, 25.879], [4.272, 6.15, 25.448], [0.17, 6.219, 21.682], [5.523, 9.646, 23.855], [1.273, 6.398, 17.86], [6.72, 9.706, 20.034], [1.799, 1.356, 18.849], [0.279, 6.145, 23.865], [6.688, 5.733, 19.913], [0.314, 0.895, 25.818], [8.046, 9.647, 24.062], [9.68, 5.462, 16.895], [1.383, 8.646, 16.451], [2.127, 7.447, 13.298], [7.238, 4.65, 15.243], [9.797, 4.074, 14.541], [0.201, 1.405, 18.053], [2.443, 10.202, 15.886], [2.395, 1.142, 11.772], [2.081, 2.713, 20.965], [2.077, 4.21, 18.868], [2.829, 4.472, 20.679], [7.138, 0.275, 15.918], [8.719, 7.938, 11.749], [6.454, 6.223, 14.679], [6.046, 1.466, 14.78], [0.012, 3.202, 17.217], [10.069, 3.029, 19.664], [3.486, 10.189, 17.33], [0.44, 6.836, 14.613], [7.883, 8.709, 13.325], [9.769, 5.546, 13.564], [9.359, 8.102, 17.549], [4.21, 7.91, 21.637], [0.173, 7.251, 16.618], [0.338, 4.734, 18.425], [5.491, 6.382, 18.317], [4.272, 0.953, 21.875], [5.68, 9.609, 16.132], [4.234, 5.953, 19.932], [5.838, 2.975, 18.597], [2.578, 8.881, 14.293], [6.224, 8.028, 13.574], [1.684, 9.478, 20.332], [0.857, 5.399, 12.438], [1.528, 0.742, 22.218], [0.694, 8.03, 12.167], [5.148, 4.525, 17.77], [0.923, 0.73, 16.406], [5.628, 6.589, 16.27], [5.379, 5.408, 13.368], [3.237, 4.281, 12.076], [8.434, 1.735, 16.259]]}, "structure_after_r2SCAN": {"cell_angstrom": [10.5, 10.5, 31.0], "elements": "Si O Si O O Si Si O Si O O O O Si O Si O O O O Si O Si O O Si Si Si O O O O Si O O Si O O O Si O O O Si O Si O O O O O O O Si Si O O O O O O O Si Si Si O Si O O Si O O Hf Hf Hf Hf Hf O O O Hf Hf O Hf Hf O O O O O O Hf O O O O O O Hf Hf O Hf O O O O O O Hf O O O Hf O Hf O Hf Hf O O O O O Hf O Hf O O O O O Hf Hf O Hf Hf O O O O O O O O O O Ta O O Ta Ta O O O Ta Ta O Ta O O O O O Ta Ta O O Ta Ta Ta O O O Ta O O O O O O O O O O O O", "tags": "111100101001000000000101111000010101001010100010101100110001111111110011222122222111221121121212111112121112121222121121221212121221122121112122111111111111111111111111111111111111111111", "positions_angstrom": [[7.372, 4.852, 8.935], [4.984, 1.733, 12.363], [1.189, 1.672, 11.04], [4.53, 7.806, 18.192], [0.617, 8.298, 5.613], [5.634, 7.336, 8.293], [4.88, 1.882, 14.006], [6.863, 6.361, 8.743], [10.213, 7.946, 10.949], [8.092, 10.269, 7.689], [0.619, 5.64, 5.748], [4.913, 7.897, 9.611], [3.835, 1.949, 5.122], [0.667, 4.243, 6.578], [4.625, 6.351, 7.467], [8.202, 0.136, 6.094], [4.425, 3.103, 7.364], [7.179, 9.641, 5.283], [0.771, 4.534, 8.177], [8.822, 2.155, 8.323], [4.677, 1.736, 8.202], [6.636, 4.277, 10.318], [8.435, 2.931, 6.956], [2.585, 9.185, 9.51], [3.73, 0.934, 14.624], [4.226, 4.768, 13.382], [4.06, 1.089, 11.211], [1.352, 7.004, 6.209], [7.817, 1.752, 5.972], [5.42, 7.312, 5.121], [9.778, 3.491, 6.256], [10.54, 9.281, 10.134], [3.579, 0.453, 5.765], [8.05, 10.611, 12.635], [2.006, 3.444, 6.146], [3.813, 8.709, 10.465], [9.753, 10.49, 5.614], [1.272, 7.04, 7.842], [3.255, 7.774, 11.674], [5.799, 8.831, 5.687], [4.523, 10.04, 11.04], [2.869, 7.014, 5.66], [1.258, 3.284, 10.983], [7.788, 0.97, 8.737], [6.238, 1.427, 8.526], [0.658, 9.84, 6.11], [8.846, 4.609, 9.646], [2.009, 0.063, 5.556], [10.441, 6.659, 9.99], [0.725, 9.852, 7.719], [8.169, 0.513, 10.201], [10.331, 1.178, 11.772], [3.978, 0.544, 7.343], [3.627, 3.347, 5.968], [2.098, 4.62, 11.307], [1.212, 1.036, 9.553], [5.976, 8.555, 7.28], [4.214, 4.76, 5.369], [7.401, 4.099, 7.479], [7.08, 7.871, 18.291], [3.339, 6.005, 13.977], [4.069, 1.807, 9.732], [8.124, 4.145, 11.069], [1.01, 5.931, 8.995], [8.714, 1.133, 11.59], [4.376, 3.432, 14.265], [1.186, 9.951, 9.227], [8.724, 5.139, 12.199], [4.566, 9.791, 5.204], [4.319, 6.324, 5.864], [8.237, 2.669, 11.686], [2.243, 5.533, 9.98], [7.335, 4.367, 24.274], [9.922, 2.614, 25.372], [4.672, 9.616, 25.365], [9.028, 3.753, 16.242], [9.924, 9.614, 25.37], [8.776, 0.867, 25.798], [5.926, 6.115, 23.789], [3.204, 6.116, 23.985], [2.088, 4.367, 24.276], [5.951, 6.185, 21.622], [4.875, 3.044, 19.86], [0.568, 2.543, 21.639], [9.922, 6.113, 25.372], [5.966, 4.37, 25.748], [4.551, 9.798, 19.83], [1.878, 4.534, 22.118], [0.716, 7.869, 25.738], [4.631, 4.472, 21.945], [7.791, 10.318, 17.566], [2.089, 7.867, 24.268], [7.346, 2.639, 20.141], [8.774, 4.367, 25.8], [7.091, 0.88, 22.204], [0.715, 4.362, 25.746], [9.757, 8.454, 20.64], [10.129, 0.176, 18.745], [3.418, 7.889, 19.953], [3.133, 0.692, 20.479], [8.672, 6.973, 14.129], [7.338, 7.862, 24.27], [2.284, 6.195, 20.464], [3.201, 2.619, 23.988], [7.202, 4.423, 22.049], [5.913, 1.455, 17.654], [8.121, 3.809, 18.099], [0.677, 2.609, 23.79], [5.971, 2.543, 21.714], [8.456, 6.113, 23.978], [7.05, 7.842, 22.126], [5.923, 2.625, 23.789], [7.339, 0.867, 24.27], [3.201, 9.617, 23.977], [0.508, 9.638, 21.655], [5.965, 0.868, 25.737], [8.78, 9.154, 19.013], [5.987, 9.686, 21.582], [8.775, 7.86, 25.798], [9.852, 4.249, 21.838], [8.451, 2.618, 23.984], [3.525, 7.87, 25.795], [10.026, 0.916, 21.502], [4.672, 2.618, 25.375], [1.468, 7.834, 22.231], [2.086, 0.866, 24.271], [8.591, 9.594, 14.899], [3.525, 0.865, 25.796], [10.171, 5.608, 19.743], [0.674, 9.618, 23.784], [5.966, 7.867, 25.741], [5.764, 9.699, 18.034], [8.528, 4.314, 20.311], [3.525, 4.37, 25.805], [4.674, 6.117, 25.374], [0.63, 6.095, 21.656], [5.924, 9.612, 23.782], [1.61, 6.536, 17.948], [7.059, 9.797, 19.919], [2.262, 1.328, 18.764], [0.681, 6.112, 23.791], [7.102, 5.746, 19.834], [0.715, 0.862, 25.744], [8.448, 9.614, 23.988], [10.108, 5.515, 16.857], [1.698, 8.728, 16.409], [2.273, 7.46, 13.292], [7.646, 4.763, 15.176], [10.152, 4.147, 14.439], [0.647, 1.513, 18.014], [2.762, 10.265, 15.816], [2.519, 1.123, 11.774], [2.532, 2.673, 20.854], [2.504, 4.243, 18.743], [3.288, 4.42, 20.59], [7.445, 0.356, 15.78], [8.714, 8.062, 11.551], [6.772, 6.28, 14.586], [6.32, 1.55, 14.652], [0.401, 3.262, 17.102], [10.58, 3.027, 19.548], [3.821, 10.234, 17.251], [0.773, 6.82, 14.655], [8.104, 8.785, 13.241], [10.077, 5.637, 13.493], [9.643, 8.152, 17.469], [4.604, 7.882, 21.523], [0.524, 7.319, 16.643], [0.756, 4.762, 18.375], [5.878, 6.422, 18.231], [4.694, 0.958, 21.712], [5.98, 9.681, 16.004], [4.654, 5.955, 19.82], [6.27, 3.021, 18.503], [2.768, 8.934, 14.191], [6.463, 8.09, 13.544], [2.05, 9.419, 20.254], [1.198, 5.437, 12.415], [1.936, 0.715, 22.144], [0.583, 7.913, 12.33], [5.607, 4.564, 17.645], [1.317, 0.868, 16.31], [5.97, 6.654, 16.172], [5.716, 5.419, 13.276], [3.555, 4.377, 11.945], [8.705, 1.846, 16.051]]}, "run_times": ["melt and quench of 2 cells with the learned potential PET-MAD, 64 runs (186 atoms): 2,757 to 5,511 s each on 4 vCPUs (AMD EPYC, Intel Xeon).", "r²SCAN relaxation, 128 runs (186 atoms): 140 to 1,916 s each on 16 vCPUs (AMD EPYC, Intel Xeon).", "HSE06 single point, 4 runs (186 atoms): 699 to 1,373 s each on 16 vCPUs (AMD EPYC, Intel Xeon)."]}